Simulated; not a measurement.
{"formula": "Cu2FeOCl2", "space_group": "Cmc2_1", "property": "magnetic ground state among collinear orders", "method": {"name": "r²SCAN+U (U = 2.5 eV on Fe)", "program": "dft", "known_error": "On oxides and halides with a U in our tests, it told rightly whether a magnet has a net moment or is an antiferromagnet in 158 of 184, missed measured ordered moments by 0.3 μB on average, and gave an order to 10 of 11 that really have none. Its competing phases and elements may have used any of our builds. Put on one zero, their energies agreed within 0.13 meV per atom in nine of ten, but about one magnetic run in fifty ended in another state."}, "notes": ["The moments are spins alone, and a site's is that within a sphere whose radius is about 0.4 of its atom's shortest bond.", "r²SCAN binds monovalent Cu in oxides too weakly against divalent Cu and the metal, by about 0.1 eV for each Cu atom in our test against measurement. So it makes Cu₂O unstable against CuO and Cu, though the real one is stable. r²SCAN binds monovalent Cu in halides too weakly against divalent Cu and the metal, by 0.3 to 0.5 eV for each Cu atom in our tests against measurement. So it makes the real CuCl, CuBr and CuI unstable, and halides with less Cu too stable.", "In our tests on five chlorides and bromides, the gap in r²SCAN with a U was up to 1.5 eV too narrow."], "caution": "Some of these results are doubtful; see the notes after them.", "structure": {"cell": {"a": 10.763, "b": 6.208, "c": 6.063}, "sites": [["Cu", "8b", 0.1207, 0.1959, 0], ["Fe", "4a", 0, 0.3973, 0.5132], ["O", "4a", 0, 0.3536, 0.8236], ["Cl", "8b", 0.1673, 0.1633, 0.3604]], "relaxed_in": "r²SCAN+U (U = 2.5 eV on Fe)", "starting_structure": "a calculated one from the Alexandria database"}, "values": {"magnetic_order": "antiferromagnetic", "kind_of_order_is_decided_in_this_method": true, "net_moment_μB_per_formula_unit": 0.0, "site_moments_μB": {"Fe": [3.17, -3.17]}, "list_of_orders": [{"order": "spins opposed in all of the Fe–Fe pairs at 3.32 Å, all at 5.74 Å and 2/3 at 6.22 Å", "energy_meV_per_magnetic_atom": -39}, {"order": "the ground state's order (spins opposed in all of the Fe–Fe pairs at 3.32 Å, all at 5.74 Å and none at 6.22 Å)", "energy_meV_per_magnetic_atom": -39}, {"order": "spins opposed in all of the Fe–Fe pairs at 3.32 Å, none at 5.74 Å and 2/3 at 6.22 Å", "energy_meV_per_magnetic_atom": -39}, {"order": "spins opposed in half of the Fe–Fe pairs at 3.32 Å, half at 5.74 Å and none at 6.22 Å", "energy_meV_per_magnetic_atom": -19.5}, {"order": "parallel spins", "energy_meV_per_magnetic_atom": 0}]}, "ground_state": {"method": "r²SCAN+U", "program": "dft", "energy_above_hull_meV_per_atom": 140}, "notes_on_the_results": {"notes": ["By their coarse meshes of k-points, the list's energies can be several meV off.", "Spins are opposed in all of the Fe–Fe pairs at 3.29 Å. The spins form alternating (001) layers, 3.0 Å apart.", "This is the lowest state found from ten collinear starts. The list's distances and energies, per Fe, are from rougher runs with fewer k-points, on the structure relaxed from parallel spins. With the two compared states relaxed and with the full k-points, this state lies 42 meV per Fe below parallel spins. The order that is lowest in the list has no final run to set against this one, so the pattern of the opposed spins is in doubt. The list leaves out further states, from −19.3 up.", "The electrons with a U may settle in several states, and this is the lowest that a search found in this cell."]}}